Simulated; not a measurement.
{"formula": "La3Cu2CoO9", "space_group": "P-3m1", "property": "relaxed structure and formation energy", "method": {"name": "r²SCAN+U (U = 2.3 eV on Co)", "program": "dft", "known_error": "On oxides and halides with a U in our tests, it missed measured formation enthalpies by 0.03 eV per atom and volumes by 1% on average. Its competing phases and elements may have used any of our builds. Put on one zero, their energies agreed within 0.13 meV per atom in nine of ten, but about one magnetic run in fifty ended in another state."}, "notes": ["A learned potential took the relaxation's first steps, and DFT finished it. No distortion of lower symmetry was looked for, except any that an order of spins or orbitals brings, so the crystal may be unstable against one.", "The hull is built from a list of measured and predicted phases of these elements, in the same method. Most of those were relaxed by a learned potential and then loosely by DFT, which in a few left the potential's cell as it was.", "The energies of the metals with a U, and of O₂, F₂ and Cl₂, each have a shift that is fitted to measured formation enthalpies.", "A label such as La1 counts that element's sites, in the structure's order.", "The formation energy is relative to double hcp La, fcc Cu, Co's fitted energy and O₂'s fitted energy.", "Our list of phases has no other structure of this formula, so none was compared.", "r²SCAN binds monovalent Cu in oxides too weakly against divalent Cu and the metal, by about 0.1 eV for each Cu atom in our test against measurement. So it makes Cu₂O unstable against CuO and Cu, though the real one is stable.", "r²SCAN+U can choose the wrong magnetic order, or give one to a crystal that really has none."], "caution": "Some of these results are doubtful; see the notes after them.", "values": {"formation_energy_eV_per_atom": -2.378, "energy_above_hull_meV_per_atom": 41, "band_gap_eV": 0.0, "states_at_fermi_level_per_eV_per_atom": 0.05, "unenhanced_sommerfeld_coefficient_mJ_per_K2_per_mol_of_atoms": 0.13, "density_g_per_cm3": 7.29, "volume_Å3_per_atom": 11.34, "magnetic_order": "antiferromagnetic", "kind_of_order_is_decided_in_this_method": true, "net_moment_μB_per_formula_unit": 0.0, "dimensions_of_bonding": 3, "is_polar": false, "nearest_neighbours_Å": {"Co–O": 1.89, "Cu–O": 1.92, "La–O": 2.71}, "neighbours": {"La1": "12 O (6 at 2.71 and 6 at 2.72 Å) [LaO₁₂ cuboctahedron]", "La2": "12 O (3 at 2.71, 6 at 2.72 and 3 at 2.73 Å) [LaO₁₂ cuboctahedron]", "Cu": "6 O (3 at 1.92 and 3 at 1.95 Å) [CuO₆ octahedron]", "Co": "6 O at 1.89 Å [CoO₆ octahedron]", "O1": "2 Cu at 1.92 Å (180° apart) and 4 La (2 at 2.71 and 2 at 2.72 Å)", "O2": "1 Co at 1.89 Å, 1 Cu at 1.95 Å (Co–O–Cu 180°) and 4 La (1 at 2.71, 2 at 2.72 and 1 at 2.73 Å)"}, "shortest_distances_of_other_pairs_Å": {"La–Cu": 3.32, "La–Co": 3.33, "La–La": 3.84, "Cu–Cu": 3.84, "Cu–Co": 3.84}, "lowest_mixture_of_other_formulas": [{"formula": "LaCuO3", "space_group": "R-3c", "share_of_atoms": 0.667, "formation_energy_eV_per_atom": -2.355, "structure_is_from": "the Materials Project"}, {"formula": "LaCoO3", "space_group": "R-3c", "share_of_atoms": 0.333, "formation_energy_eV_per_atom": -2.546, "structure_is_from": "the Materials Project"}], "energy_above_that_mixture_meV_per_atom": 41}, "structure": {"cell": {"a": 5.43, "c": 6.659}, "sites": [["La", "1a", 0, 0, 0], ["La", "2d", "1/3", "2/3", 0.3325], ["Cu", "2d", "1/3", "2/3", 0.8335], ["Co", "1b", 0, 0, 0.5], ["O", "3e", 0.5, 0, 0], ["O", "6i", 0.1637, 0.8363, 0.6643]], "relaxed_in": "r²SCAN+U (U = 2.3 eV on Co)", "before_relaxation": {"source": "a calculated one from the Alexandria database", "space_group": "P-3m1", "cell": {"a": 5.449, "c": 6.686}, "sites": [["La", "1a", 0, 0, 0], ["La", "2d", "1/3", "2/3", 0.3418], ["Cu", "2d", "1/3", "2/3", 0.8354], ["Co", "1b", 0, 0, 0.5], ["O", "3e", 0.5, 0, 0], ["O", "6i", 0.1645, 0.8355, 0.6619]]}}, "notes_on_the_results": {"notes": ["The states at the Fermi level are averaged over about 0.1 eV. Its bands overlap so little that this average may be what gives it most of them, so they and the Sommerfeld coefficient are only rough.", "Through its 12 O, La1 shares faces with 6 La, 6 Cu and 2 Co, and corners with 12 La. Through its 12 O, La2 shares faces with 6 La, 5 Cu and 3 Co, and corners with 12 La. Through its 6 O, Cu shares faces with 8 La, and corners with 3 Cu (Cu–O–Cu 180°) and 3 Co. Through its 6 O, Co shares faces with 8 La, and corners with 6 Cu.", "In its magnetic order, a distortion strains the crystal by up to 0.7% and shifts atoms by up to 0.01 Å, which is averaged out in the structure that is given. Before that averaging, Cu has 6 O at 1.91 to 1.96 Å.", "Occupations of the d shells' natural orbitals, out of 1 for each spin, with U = 2.3 eV on Co: Co, majority 1.00 × 3, 0.74, 0.64 and minority 0.99 × 2, 0.31 × 2, 0.14.", "The electrons with a U may settle in several states, and this is the lowest that a search found in this cell.", "It has no gap, as the valence and conduction bands overlap, by at least 0.20 eV.", "The crystal comes out as a metal with its U, which suits insulators: a U favours moments, and an order of charges or orbitals that would open a gap can be missed."]}, "run_times": {"relaxation_and_ground_state": ["The learned potential PET-OMat, first guess at the structure, which DFT may not use (15 atoms): 14 s on 4 vCPUs (AMD EPYC).", "r²SCAN+U single point, 28 runs: from 10 s (15 atoms, 135 k-points, light settings) to 77 s (15 atoms, 150 k-points, spin-polarised, light settings) on 4 vCPUs (AMD EPYC), summing to 14 min.", "r²SCAN+U single point, 10 runs (spin-polarised): from 13 s (30 atoms, 72 k-points, light settings) to 82 s (30 atoms, 400 k-points) on 16 vCPUs, summing to 5.2 min.", "r²SCAN+U search for the lowest filling of the orbitals, 3 runs (spin-polarised, light settings): from 32 s (30 atoms, 8 k-points) to 3.5 min (15 atoms, 18 k-points) on 4 vCPUs (AMD EPYC), summing to 6.0 min.", "r²SCAN+U relaxation, 6 runs (spin-polarised): from 19 s (15 atoms, 288 k-points, 5 steps) to 1.8 min (15 atoms, 243 k-points, 10 steps) on 16 vCPUs, summing to 6.8 min.", "r²SCAN+U single point, 4 runs (30 atoms, spin-polarised, light settings): from 71 s to 2.7 min (both of those: 72 k-points) on 16 vCPUs (AMD EPYC), summing to 7.1 min.", "r²SCAN+U single point with band energies, 3 runs (30 atoms, 400 k-points, spin-polarised): from 70 s (bands at 11 k-points) to 2.3 min (bands at 176 k-points) on 16 vCPUs (AMD EPYC), summing to 5.0 min.", "Together these used 7.8 vCPU-hours."]}}